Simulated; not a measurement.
{"formula": "HfRh4", "space_group": "I4/m", "property": "optical response and colour of a metal", "method": {"name": "r²SCAN", "program": "dft", "known_error": "In our tests on 21 metals, its reflectance near 633 nm missed the measured one by 4 percentage points in the median, but by 19 to 28 in copper, TiN and AuAl₂, and in an earlier test by 38 in VN."}, "notes": ["The spectrum is that of independent particles, without local fields or spin–orbit coupling. The free electrons' damping isn't calculated, but taken as 0.1 eV. The transitions between bands are smeared by 0.1 eV, and their lifetimes, which would smooth peaks and dips, are left out.", "A reflectance is a flat surface's at normal incidence, and the colour is that of its mirror reflection in daylight. They and ε are means over polarisations. The film is free-standing and has that mean ε, and the sunlight is AM1.5G. The sphere is far smaller than the wavelength, and a value for a range is a mean over photon energy.", "The lowest plasmon is taken as the first energy at which ε₁ rises through zero with an ε₂ under 2, or under 5 if that zero is sharp. The strongest peak of energy loss can lie far higher. Over 8 eV ε₁ often grazes zero, so the plasmon can be many eV wide, and another zero could have counted. Its energy hasn't been tested against measurement."], "values": {"unscreened_plasma_energy_of_free_electrons_eV": 3.74, "least_unscreened_plasma_energy_over_polarisations_eV": 3.62, "polarisation_of_plasmon_and_onset": "none, as they are those of the mean ε", "lowest_plasmon_eV": 10.28, "interband_onset_eV": null, "reflectance_percent": {"450 nm": 71, "550 nm": 70, "633 nm": 71, "650 nm": 71}, "permittivity_at_633_nm": {"ε1": -15, "ε2": 45}, "interband_ε2": {"0.5 eV": 115, "0.75 eV": 99, "1 eV": 67, "1.25 eV": 55, "1.5 eV": 60, "2 eV": 42, "3 eV": 18, "5 eV": 8.9}, "plasmonic_quality_−ε1/ε2_at_633_nm": 0.33, "colour_CIELAB": {"L*": 87, "a*": 1, "b*": 0, "C*": 1}, "sunlight_absorbed_by_an_opaque_piece_percent": 30, "daylight_through_a_10_nm_film_percent": 10, "width_of_hyperbolic_range_eV": 0.0, "absorption_of_a_small_sphere_in_water_um2_per_um3": {"400 to 700 nm": 8.0, "700 to 1350 nm": 2.4}, "mean_interband_ε2_from_800_to_2500_nm": 77}, "structure": {"cell": {"a": 6.144, "c": 3.943}, "sites": [["Hf", "2a", 0, 0, 0], ["Rh", "8h", 0.1928, 0.3997, 0]], "relaxed_in": "r²SCAN", "starting_structure": "a calculated one from the Alexandria database"}, "ground_state": {"method": "r²SCAN", "program": "dft", "energy_above_hull_meV_per_atom": 97, "magnetic_order": "none"}, "notes_on_the_results": {"notes": ["The free electrons' plasma energy is 3.74 eV (3.6 across c and 4.0 along c). The mean ε₁ first rises through zero at 0.35 eV, but with an ε₂ of 137 that is too damped to count as a plasmon. The lowest zero that is sharp, or has little loss, is the plasmon at 10.28 eV.", "The mean ε₂ of the transitions between bands is already over 1 at 0.3 eV, the lowest energy that is looked at, so no onset is given. A clear window, in which it stays under 1 just above the plasmon, is looked for only where the plasmon lies under 5 eV.", "At 633 nm, depending on the polarisation, it reflects 70% across c and 75% along c, a contrast of 5 points.", "The absorption of a small sphere of it in water has no strong, clear peak between 0.5 and 5 eV, but rises to 59 μm² per μm³ by 5 eV. The sphere's plasmon needs ε₁ near −3.5 and a small ε₂.", "From 0.58 eV to 0.87 eV, ε₁ is negative for one polarisation and positive for another, and that is the widest of several such stretches. But to count as hyperbolic it has to be larger in size than ε₂ in both, and no such range is 0.05 eV wide. Within that stretch it comes nearest at 0.70 eV, where ε is 14 + 106i across c and −15 + 118i along c."]}, "run_times": {"this_property": ["r²SCAN single point with independent-particle optics (5 atoms, 768 k-points, 384-point k-mesh for the optics, 97 bands, k·p interpolation between the k-points): 75 s on 4 vCPUs (Intel Xeon)."]}}